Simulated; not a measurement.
{"formula": "Sr(XeF2)3(PF6)2", "space_group": "C2/m", "property": "surface energy and band edges", "of": {"face": "(2 0 1)", "terminations": ["F (out of 6 F), with F (out of SrF2) at 0.70 Å, F2P (out of Xe2F4P2) at 1.46 Å, SrF (out of SrF2) at 2.20 Å, 2 F at 2.47 Å, 2 F at 2.68 Å, 5 F (out of 6 F) at 2.97 Å and 2 F at 3.37 Å beneath it as cut", "F, with F (out of 6 F) at 0.21 Å, F (out of SrF2) at 0.91 Å, F at 1.15 Å, Xe2F2P (out of Xe2F4P2) at 1.67 Å, F at 2.21 Å, SrF (out of SrF2) at 2.41 Å, 2 F at 2.68 Å, 2 F at 2.89 Å, 5 F (out of 6 F) at 3.18 Å and F at 3.36 Å beneath it as cut"]}, "method": {"name": "r²SCAN+rVV10 on a slab", "program": "dft"}, "notes": ["The cut isn't flat, but goes round some atoms.", "The cut breaks 3.9 Sr–F (2.51 to 2.56 Å) bonds per nm², for the two new faces together.", "The slab's two sides differ, so its energy and stress are their means, and any pair of numbers is in the order of the terminations.", "The slab is bare and stoichiometric. A learned potential (PET-OMat) chose its cut and starting positions, from which r²SCAN+rVV10 relaxed it, with its middle held.", "The values leave out spin–orbit coupling.", "The remaining notes are on the crystal's structure and ground state.", "The gap of a halide in r²SCAN+rVV10 is typically 25 to 35% too narrow, by our tests.", "With spin–orbit coupling a gap in r²SCAN+rVV10 is usually too narrow, so it needn't be nearer the real one than the gap without."], "caution": "Some of these results are doubtful; see the notes after them.", "values": {"mean_surface_energy_J_per_m2": null, "ionisation_energy_eV": null, "electron_affinity_eV": null}, "structure": {"cell": {"a": 12.171, "b": 11.883, "c": 10.512, "beta": 99.41}, "sites": [["Sr", "4i", 0.2153, 0, 0.7217], ["P", "4e", 0.25, 0.25, 0], ["P", "4i", 0.2958, 0, 0.4048], ["Xe", "2a", 0, 0, 0], ["Xe", "2b", 0, 0.5, 0], ["Xe", "8j", 0.0551, 0.2381, 0.3324], ["F", "4i", 0.0357, 0, 0.8192], ["F", "4i", 0.1826, 0, 0.4769], ["F", "4i", 0.2147, 0, 0.2686], ["F", "4i", 0.3694, 0, 0.55], ["F", "4i", 0.4047, 0, 0.3396], ["F", "4i", 0.4183, 0, 0.8182], ["F", "8j", 0.08, 0.1508, 0.6335], ["F", "8j", 0.132, 0.2389, 0.0496], ["F", "8j", 0.1888, 0.3088, 0.8713], ["F", "8j", 0.1917, 0.32, 0.304], ["F", "8j", 0.2049, 0.3648, 0.5908], ["F", "8j", 0.2304, 0.1252, 0.9301]], "relaxed_in": "r²SCAN+rVV10", "starting_structure": "a measured one from the Crystallography Open Database", "slab": {"atoms": 240, "thickness_A": 24.3, "surface_cell": {"a": 11.88, "b": 14.27, "gamma": 65.4}}}, "ground_state": {"method": "r²SCAN+rVV10", "program": "dft", "energy_above_hull_meV_per_atom": 0, "magnetic_order": "none"}, "notes_on_the_results": {"notes": ["More than 3.5 Å below the face, neighbouring atoms move 0.8 Å against each other as the slab relaxes, so it may no longer be a piece of this crystal. So its figures are unreliable, and none is given as a value.", "The remaining notes are on the crystal's structure and ground state.", "The ground state's band edges weren't searched for again with spin–orbit coupling, so its gap with that may be too wide."], "on_the_method": {"known_error": "None applies, since it gives no value."}}, "run_times": {"this_property": ["The learned potential PET-OMat, first guess at the structure, which DFT may not use (48 atoms): 25 s on 4 vCPUs (Intel Xeon).", "The learned potential PET-OMat, screening and relaxations of candidate slabs, 6 runs: from 10 s (at most 128 atoms) to 16 min (at most 128 atoms, 7 faces) on 16 vCPUs (AMD EPYC), summing to 46 min.", "r²SCAN+rVV10 relaxation in a fixed cell, 6 runs (4 k-points, cell with vacuum): from 51 s (96 atoms, 9 steps) to 12 min (240 atoms, 10 steps) on 16 vCPUs, summing to 27 min.", "r²SCAN+rVV10 single point, 17 runs: from 8 s (48 atoms, 18 k-points) to 21 min (144 atoms, 42 k-points, cell with vacuum) on 16 vCPUs, summing to 39 min.", "r²SCAN+rVV10 single point with band energies, 5 runs: from 8 s (48 atoms, 12 k-points, bands at 1 k-point) to 5.0 min (240 atoms, 4 k-points, bands at 10 k-points, cell with vacuum) on 16 vCPUs, summing to 8.5 min.", "HSE06 single point with band energies (48 atoms, 8 k-points, bands at 3 k-points): 50 s on 32 vCPUs (Intel Xeon).", "HSE06 single point, 2 runs (4 k-points, cell with vacuum): 65 s (48 atoms) and 3.2 min (96 atoms) on 16 vCPUs.", "Together these used 34 vCPU-hours.", "These runs were for 4 cuts of its faces together."]}}